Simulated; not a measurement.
{"formula": "MgNb3O8", "space_group": "Cm", "property": "surface energy and band edges", "of": {"face": "(0 0 1)", "terminations": ["2 O, with NbO at 0.27 Å beneath it as cut", "2 O, with MgNbO at 0.51 Å beneath it as cut"]}, "method": {"name": "r²SCAN on a slab, with HSE06 for the band edges that are marked so", "program": "dft", "known_error": "We haven't tested such a face's values against measurement."}, "notes": ["The slab was started in the crystal's magnetic order, and no other was tried at the face.", "The surface stress is rough: in our test on one face of a metal, it went from 0.8 to 1.9 N/m with the mesh and the thickness.", "The cut breaks 12.1 Nb–O (2.12 to 2.33 Å) and 4.0 Mg–O (2.29 Å) bonds per nm², for the two new faces together.", "The slab's two sides differ, so its energy and stress are their means, and any pair of numbers is in the order of the terminations.", "The slab's atoms weren't shaken in DFT, so any distortion that orders the orbitals at the face may have been missed. In our tests with a U on six faces whose ions have a choice of orbitals, shaking lowered two surface energies, by 12 and 23%.", "The slab is bare and stoichiometric. A learned potential (PET-OMat) chose its cut and starting positions, from which r²SCAN relaxed it, with its middle held. A reconstruction may have been missed.", "The remaining notes are on the crystal's structure and ground state.", "r²SCAN can choose the wrong magnetic order, or give one to a crystal that really has none."], "caution": "Some of these results are doubtful; see the notes after them.", "structure": {"cell": {"a": 12.598, "b": 3.922, "c": 6.759, "beta": 106.79}, "sites": [["Mg", "2a", 0, 0, 0], ["Nb", "2a", 0.0941, 0, 0.5756], ["Nb", "2a", 0.301, 0, 0.0161], ["Nb", "2a", 0.3999, 0, 0.6035], ["O", "2a", 0.061, 0, 0.3036], ["O", "2a", 0.1474, 0, 0.9294], ["O", "2a", 0.2541, 0, 0.6559], ["O", "2a", 0.3394, 0, 0.3124], ["O", "2a", 0.4478, 0, 0.9309], ["O", "2a", 0.5684, 0, 0.6151], ["O", "2a", 0.8271, 0, 0.0106], ["O", "2a", 0.9385, 0, 0.6456]], "relaxed_in": "r²SCAN", "starting_structure": "a calculated one from the Alexandria database", "slab": {"atoms": 72, "thickness_A": 19.4, "surface_cell": {"a": 6.6, "b": 7.84, "gamma": 72.7}}}, "values": {"mean_surface_energy_J_per_m2": 0.87, "ionisation_energy_eV": null, "electron_affinity_eV": null, "mean_tensile_surface_stress_averaged_over_directions_N_per_m": 3.6, "outer_atoms_move_out_from_slab_middle_A": [{"O": 0.05}, {"O": 0.15}]}, "ground_state": {"method": "r²SCAN", "program": "dft", "energy_above_hull_meV_per_atom": 56, "magnetic_order": "antiferromagnetic"}, "notes_on_the_results": {"notes": ["Once relaxed, the slab seems to have an electric field inside, which tilts its levels from one face to the other. So its levels are unreliable, and aren't given as values.", "The slab has no gap. That may be because its faces have states of their own or charge passes between them, but also because its d or f electrons have filled other orbitals than in the crystal, so all its values are doubtful.", "The remaining notes are on the crystal's structure and ground state.", "In r²SCAN, a gap as narrow as this crystal's is often half the real one, or less."]}, "run_times": {"this_property": ["The learned potential PET-OMat, first guess at the structure, which DFT may not use (24 atoms): 12 s on 4 vCPUs (AMD EPYC).", "The learned potential PET-OMat, screening and relaxations of candidate slabs, 5 runs: from 8 s (at most 96 atoms) to 11 min (at most 96 atoms, 12 faces) on 16 vCPUs (AMD EPYC), summing to 22 min.", "r²SCAN single point, 20 runs (spin-polarised): from 24 s (24 atoms, 120 k-points) to 17 min (96 atoms, 35 k-points, cell with vacuum) on 16 vCPUs (AMD EPYC), summing to 1.7 h.", "r²SCAN single point, 4 runs (spin-polarised, cell with vacuum): from 7.3 min (144 atoms, 35 k-points) to 35 min (216 atoms, 24 k-points) on 32 vCPUs, summing to 78 min.", "r²SCAN relaxation in a fixed cell, with its SCF unconverged (96 atoms, 6 k-points, spin-polarised, cell with vacuum, 4 steps): 77 min on 16 vCPUs (AMD EPYC).", "r²SCAN relaxation in a fixed cell, unfinished (96 atoms, 6 k-points, spin-polarised, cell with vacuum): 5.0 h on 32 vCPUs (AMD EPYC).", "r²SCAN relaxation in a fixed cell, 10 runs (spin-polarised, cell with vacuum): from 4.5 min (48 atoms, 30 k-points, 5 steps) to 40 min (216 atoms, 4 k-points, 12 steps) on 16 vCPUs (AMD EPYC), summing to 2.1 h.", "r²SCAN relaxation in a fixed cell, 2 runs (spin-polarised, cell with vacuum): 17 min (144 atoms, 15 k-points, 11 steps) and 42 min (216 atoms, 12 k-points, 7 steps) on 32 vCPUs.", "HSE06 single point with band energies, 5 runs (24 atoms, 24 k-points, spin-polarised): from 84 s (bands at 11 k-points) to 2.5 min (bands at 15 k-points) on 16 vCPUs (AMD EPYC), summing to 9.0 min.", "PBEsol+U single point, 2 runs (24 atoms, 12 k-points, spin-polarised): 10 to 14 s each on 4 vCPUs (AMD EPYC).", "PBEsol+U search for the lowest filling of the orbitals (24 atoms, 12 k-points, spin-polarised, light settings): 77 s on 4 vCPUs (AMD EPYC).", "r²SCAN single point with band energies, 3 runs (spin-polarised): from 10 s (24 atoms, 24 k-points, bands at 1 k-point) to 24 min (216 atoms, 10 k-points, bands at 11 k-points, cell with vacuum) on 16 vCPUs (AMD EPYC), summing to 24 min.", "r²SCAN single point with band energies (216 atoms, 24 k-points, bands at 11 k-points, spin-polarised, cell with vacuum): 46 min on 32 vCPUs (Intel Xeon).", "HSE06 single point, 2 runs (spin-polarised, cell with vacuum): 9.4 min (96 atoms, 6 k-points) and 16 min (144 atoms, 3 k-points) on 32 vCPUs.", "HSE06 single point, 2 runs (spin-polarised, cell with vacuum): 9.7 min (48 atoms, 12 k-points) and 21 min (144 atoms, 3 k-points) on 16 vCPUs (AMD EPYC).", "Together these used 376 vCPU-hours.", "These runs were for 5 cuts of its faces together."]}}